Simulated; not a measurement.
{"formula": "HgTe", "space_group": "F-43m", "property": "the bulk modulus, at the volume where the RPA's energy is least", "method": {"name": "the RPA on the bulk modulus, starting from the crystal as relaxed in r²SCAN+rVV10", "program": "our DFT code", "by_quantity": ["bulk modulus: RPA"], "in_general": "Exact exchange plus correlation in the random-phase approximation (RPA), on r²SCAN's orbitals, at five volumes, without vibrations. The ground state's own method gives the curve's shape. Against measurements listed by Goldzak et al. (2022) and Levämäki et al. (2014), it missed on average by 2% for seven simple insulators, 4% for ten nonmagnetic transition metals and 7% for five soft metals. r²SCAN missed by 3, 8 and 6%. VASP gives the exchange and correlation energies, or our DFT code for a soft metal, and in a check the other repeats them. Our own scripts choose the cells, combine and extrapolate the runs, and fit the curve.", "caveats": ["The error is judged from the energies' scatter and their changes with the settings, and from the error of the volume, on which a modulus depends steeply. It leaves out the RPA's own error."]}, "notes": ["Our DFT code calculated the energy by the RPA, with exact exchange, on r²SCAN's orbitals, at 28.44, 31.43, 34.74, 38.39 and 42.43 Å³ per atom.", "The error is judged from the energies' scatter and their changes with the settings, and from the error of the volume, on which a modulus depends steeply. It leaves out the RPA's own error. The calculations went as far as 216 k-points."], "structure": {"cell": {"a": 6.526}, "sites": [["Hg", "4a", 0, 0, 0], ["Te", "4c", 0.25, 0.25, 0.25]], "relaxed_in": "r²SCAN+rVV10", "starting_structure": "a measured one from the Crystallography Open Database"}, "values": {"bulk_modulus_by_the_RPA_in_GPa": 44}, "notes_on_the_results": {"notes": ["Bulk modulus by the RPA: 44 ± 3 GPa, at zero pressure and without vibrations. That is at 34.35 Å³ per atom, where its energy is least.", "From the same cells r²SCAN+rVV10 gives 43 GPa, at its own 34.74 Å³ per atom, and 46 at the RPA's volume. The two methods' own moduli differ by no more than the error, so this doesn't settle which is the larger.", "At those volumes the RPA's energy lies 205, 40, 0, 52 and 171 meV per atom above the lowest of them, and r²SCAN+rVV10's figures are 231, 52, 0, 42 and 153.", "r²SCAN+rVV10's curve is scaled and tilted to fit the RPA's energies, which scatter about it by 0.5 meV per atom. The symmetry is kept, so nothing here tests whether the crystal is stable."], "on_the_method": {"uncertainty_of_the_calculation": {"bulk modulus": "2.1 GPa"}}}, "run_times": {"this_calculation": ["Our DFT code, r²SCAN+rVV10 relaxation in a fixed cell, 5 runs (2 atoms, 15×15×15 k-mesh, 1 step): 10 to 15 s each on 4 vCPUs (Intel Xeon), summing to 62 s.", "Our DFT code, RPA@r²SCAN total energy at reduced cutoffs with its ground state, 2 runs (2 atoms, 5×5×5 k-mesh, 200 eV response cutoff): 6.2 min (143 empty bands) and 9.6 min (129 empty bands) on 16 vCPUs.", "Our DFT code, RPA@r²SCAN total energy at reduced cutoffs with its ground state, 8 runs (2 atoms, 200 eV response cutoff): from 2.7 min (5×5×5 k-mesh, 158 empty bands) to 27 min (6×6×6 k-mesh, 143 empty bands) on 32 vCPUs, summing to 90 min.", "Our DFT code, r²SCAN single point, 5 runs (2 atoms, 800 eV cutoff): from 10 s (16×16×16 k-mesh) to 18 s (18×18×18 k-mesh) on 4 vCPUs (Intel Xeon), summing to 68 s.", "Our DFT code, RPA@r²SCAN total energy with its ground state, 5 runs (2 atoms, 5×5×5 k-mesh, 400 eV response cutoff): from 7.7 min (365 empty bands) to 23 min (493 empty bands) on 32 vCPUs, summing to 61 min.", "Together these used 85 vCPU-hours."]}}